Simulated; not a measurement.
{"formula": "AgMnTeO6", "space_group": "P-31c", "property": "phonon spectrum", "method": {"name": "harmonic phonons by finite displacements in r²SCAN", "program": "Our DFT code for the forces and phonopy 4.13 for the interpolation, with our own scripts for the force constants and sums", "known_error": "In our tests of r²SCAN, 11 of 136 crystals with a measured structure had an imaginary mode, and in 7 crystals whose lowest mode was at 20i to 73i cm⁻¹, VASP's lay within 9 cm⁻¹ of it."}, "notes": ["The force constants are from frozen waves at 4 distinct wavevectors, on a superlattice that is at least 10 Å across.", "The electrons are smeared by 0.15 eV, which weakens any anomaly that comes from the Fermi surface.", "The zone's boundary is listed only where a wave doubles the cell.", "The forces are those of its calculated ferrimagnetic order at 0 K.", "The k-points can move a metal's low modes far: in our tests a denser mesh raised one by half in one metal, and made a large imaginary one real in another.", "The dispersion's lines are in the reciprocal axes of the conventional cell, and run from Γ up to the wave that doubles the primitive cell. A point with * is interpolated, which is least sure for the lowest branches, and can make a real mode imaginary.", "A negative frequency is an imaginary one.", "The values leave out spin–orbit coupling.", "The remaining notes are on the crystal's structure and ground state.", "Without a U, r²SCAN can turn an insulating oxide or halide with moments into a metal.", "r²SCAN can give a metal moments that are too large, or that the real one lacks, and can choose the wrong order."], "caution": "Some of these results are doubtful; see the notes after them.", "structure": {"cell": {"a": 5.056, "c": 9.537}, "sites": [["Ag", "2b", 0, 0, 0], ["Mn", "2c", "1/3", "2/3", 0.25], ["Te", "2d", "2/3", "1/3", 0.25], ["O", "12i", 0.0061, 0.3739, 0.14]], "relaxed_in": "r²SCAN", "starting_structure": "a calculated one from the Alexandria database"}, "values": {"has_imaginary_modes": true, "most_imaginary_frequency_cm-1": -82, "most_imaginary_at": "Γ", "highest_frequency_cm-1": 686, "optical_frequencies_at_gamma_cm-1": [-82, -82, 99, 117, 117, 135, 150, 150, 150, 174, 181, 223, 223, 242, 242, 266, 284, 325, 325, 331, 331, 334, 343, 368, 368, 371, 371, 442, 442, 480, 480, 494, 494, 522, 522, 540, 540, 544, 564, 575, 581, 581, 598, 615, 618, 639, 639, 666, 667, 680, 680], "frequencies_at_zone_boundary_cm-1": {"M": [-71, 83, 85, 100, 112, 116, 118, 121, 124, 125, 140, 170, 201, 214, 219, 245, 246, 246, 258, 280, 285, 293, 299, 300, 315, 320, 363, 368, 373, 392, 457, 480, 486, 496, 497, 508, 522, 523, 548, 550, 557, 565, 584, 601, 602, 606, 606, 614, 648, 655, 664, 672, 674, 680], "A": [-43, -43, -43, -43, 73, 73, 134, 134, 134, 134, 145, 145, 178, 178, 231, 231, 231, 231, 278, 278, 329, 329, 329, 329, 338, 338, 371, 371, 371, 371, 464, 464, 464, 464, 509, 509, 509, 509, 556, 556, 556, 556, 557, 557, 588, 588, 617, 617, 665, 665, 665, 665, 666, 666], "L": [76, 76, 93, 93, 113, 113, 120, 120, 136, 136, 141, 141, 207, 207, 231, 231, 249, 249, 270, 270, 293, 293, 306, 306, 311, 311, 364, 364, 383, 383, 488, 488, 491, 491, 495, 495, 517, 517, 554, 554, 562, 562, 589, 589, 599, 599, 610, 610, 662, 662, 666, 666, 672, 672]}, "dispersion_cm-1": {"(ζ, 0, 0)": {"ζ = 0": [-82, -82, 0, 0, 0, 99, 117, 117, 135, 150, 150, 150, 174, 181, 223, 223, 242, 242, 266, 284, 325, 325, 331, 331, 334, 343, 368, 368, 371, 371, 442, 442, 480, 480, 494, 494, 521, 521, 540, 540, 544, 564, 575, 581, 581, 598, 615, 618, 639, 639, 666, 667, 680, 680], "ζ = 1/4*": [-54, 52, 61, 75, 102, 114, 119, 127, 131, 139, 150, 158, 166, 173, 220, 232, 244, 246, 267, 273, 302, 319, 321, 323, 326, 330, 365, 368, 369, 379, 463, 475, 478, 483, 488, 507, 514, 530, 540, 548, 552, 554, 568, 577, 586, 595, 615, 623, 650, 665, 667, 670, 672, 676], "ζ = 1/2": [-71, 83, 85, 100, 112, 116, 118, 121, 124, 125, 140, 170, 201, 214, 219, 245, 246, 246, 258, 280, 285, 293, 299, 300, 315, 320, 363, 368, 373, 392, 457, 480, 486, 496, 497, 508, 522, 523, 548, 550, 557, 565, 584, 601, 602, 606, 606, 614, 648, 655, 664, 672, 674, 680]}, "(ζ, ζ, 0)": {"ζ = 0": [-82, -82, 0, 0, 0, 99, 117, 117, 135, 150, 150, 150, 174, 181, 223, 223, 242, 242, 266, 284, 325, 325, 331, 331, 334, 343, 368, 368, 371, 371, 442, 442, 480, 480, 494, 494, 521, 521, 540, 540, 544, 564, 575, 581, 581, 598, 615, 618, 639, 639, 666, 667, 680, 680], "ζ = 1/3*": [90, 90, 101, 101, 113, 121, 121, 122, 142, 150, 150, 155, 184, 184, 206, 228, 235, 235, 272, 272, 298, 298, 320, 320, 327, 332, 337, 337, 383, 393, 465, 465, 480, 497, 505, 505, 516, 524, 561, 561, 573, 575, 575, 583, 589, 589, 611, 611, 664, 666, 666, 672, 672, 681], "ζ = 1/2": [-71, 83, 85, 100, 112, 116, 118, 121, 124, 125, 140, 170, 201, 214, 219, 245, 246, 246, 258, 280, 285, 293, 299, 300, 315, 320, 363, 368, 373, 392, 457, 480, 486, 496, 497, 508, 522, 523, 548, 550, 557, 565, 584, 601, 602, 606, 606, 614, 648, 655, 664, 672, 674, 680]}, "(0, 0, ζ)": {"ζ = 0": [-82, -82, 0, 0, 0, 99, 117, 117, 135, 150, 150, 150, 174, 181, 223, 223, 242, 242, 266, 284, 325, 325, 331, 331, 334, 343, 368, 368, 371, 371, 442, 442, 480, 480, 494, 494, 521, 521, 540, 540, 544, 564, 575, 581, 581, 598, 615, 618, 639, 639, 666, 667, 680, 680], "ζ = 1/4*": [-70, -70, -18, -18, 40, 93, 122, 122, 138, 145, 145, 149, 175, 180, 225, 225, 238, 238, 270, 283, 326, 326, 331, 331, 335, 341, 369, 369, 371, 371, 449, 449, 475, 475, 499, 499, 518, 518, 545, 545, 549, 562, 572, 572, 579, 596, 616, 618, 649, 649, 666, 667, 676, 676], "ζ = 1/2": [-43, -43, -43, -43, 73, 73, 134, 134, 134, 134, 145, 145, 178, 178, 231, 231, 231, 231, 278, 278, 329, 329, 329, 329, 338, 338, 371, 371, 371, 371, 464, 464, 464, 464, 509, 509, 509, 509, 556, 556, 556, 556, 557, 557, 588, 588, 617, 617, 665, 665, 665, 665, 666, 666]}}, "density_of_states": {"bin_width_cm-1": 40, "percent_of_modes": [1, 3, 7, 10, 4, 5, 6, 7, 6, 6, 0, 4, 9, 7, 9, 4, 10, 1], "percent_imaginary": 0.9}, "mean_frequency_cm-1": null, "zero_point_energy_meV_per_atom": null, "vibrational_entropy_J_per_K_mol_atoms": null, "isochoric_heat_capacity_J_per_K_mol_atoms": null}, "ground_state": {"method": "r²SCAN", "program": "our DFT code", "energy_above_hull_meV_per_atom": 6, "magnetic_order": "ferrimagnetic"}, "notes_on_the_results": {"notes": ["The imaginary modes weren't calculated again with more k-points, although too few can make one where the bands are steep.", "There are imaginary modes at 3 of the 4 wavevectors that were calculated. The lowest calculated mode is 82i cm⁻¹ at Γ. It has 40% of its kinetic energy on O, 40% on Te and 20% on Mn, and moves the atoms mostly perpendicular to c. So in r²SCAN the crystal would distort at 0 K, but that functional can invent such a mode in a magnetic metal. In our test it gave a stable ferromagnet (hcp Co) a mode of about 250i cm⁻¹ in two codes, where PBEsol has a real one at 266 cm⁻¹.", "The sums over the modes don't count as values, since they need every mode to be real. With every imaginary mode, which is 0.9% of all, taken as a real one of the same size, the sums over the zone give a mean frequency of 376 cm⁻¹, a zero-point energy of 69.9 meV per atom, and at 298 K an entropy of 18.8 and a heat capacity of 18.5 J/(K·mol of atoms). The lowest gap in the spectrum runs from 251 to 258 cm⁻¹.", "It's calculated as a metal, without LO–TO splitting, so if the real crystal has a gap, the top of each band of modes may be too low."]}, "run_times": {"this_property": ["Our DFT code, r²SCAN single point, 48 runs (spin-polarised): from 15 s (18 atoms, 256 k-points) to 2.0 min (36 atoms, 128 k-points) on 16 vCPUs, summing to 65 min.", "phonopy, phonon spectrum and thermal properties from given force constants (18 atoms): 2 s on 4 vCPUs (AMD EPYC).", "phonopy, phonon density of states from given force constants (18 atoms): 2 s on 4 vCPUs (AMD EPYC).", "phonopy, phonon dispersion from given force constants (18 atoms): 2 s on 4 vCPUs (AMD EPYC).", "Together these used 17 vCPU-hours."]}}